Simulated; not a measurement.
{"formula": "SrCuN", "space_group": "Pnma", "property": "orbital make-up of the electronic states", "method": {"name": "r²SCAN, with Löwdin's projections of the states", "program": "our DFT code", "known_error": "In our tests on 61 crystals, our DFT code and VASP agreed within 0.05 eV on a centre and 1 point on a share nine times in ten, but another choice of orbitals often changes a share by 10 to 60% of itself, and typically moves a centre by 0.1 eV, or by 0.3 for an early metal's d and 0.7 for a metal's p."}, "notes": ["Our DFT code projects the states on free atoms' orbitals, made orthogonal by Löwdin's method, and our own script averages over energy, so counts and shares are approximate.", "A shell's centre is the mean energy of the middle 80% of its filled states, over all its element's atoms, and its marks are the means around their 10% and 90% points. Its count includes its share of the bonds, so a formally empty shell has one too.", "What a shell has below the lowest energy that is counted, as in the 2s bands of N, O and F, is left out, so its count can be short.", "Energies are from the valence-band top, and states are counted down to −12 eV. A shell may have gaps between its marks, so its centre is a mean and needn't be a level. Weight in a distant band can pull a mark far out, and the centre too.", "The shares of the highest filled and the lowest empty state are means over any states that are degenerate with them. Those within 0.3 eV can differ, since a flatter band nearby can outweigh that state.", "The rest of the states lies in shells that aren't named, such as most elements' outer s, or in no orbital, as between the atoms. Most metals' empty p shells aren't projected on, so their neighbours' counts and shares take in part of that weight.", "The empty d shell of Sr is projected on for the shares, and not for the counts.", "The d shell of Sr is wide enough to take in part of the neighbours' states, so its weight in the filled states can be too high."], "caution": "The crystal's structure or ground state is in some doubt; see the notes after the results.", "structure": {"cell": {"a": 9.035, "b": 13.188, "c": 5.362}, "sites": [["Sr", "4c", 0.0199, 0.25, 0.0032], ["Sr", "8d", 0.1613, 0.5863, 0.5169], ["Cu", "4a", 0, 0, 0], ["Cu", "8d", 0.176, 0.1572, 0.5166], ["N", "4c", 0.2557, 0.25, 0.2878], ["N", "8d", 0.0868, 0.0803, 0.7611]], "relaxed_in": "r²SCAN", "starting_structure": "a measured one from the Crystallography Open Database"}, "values": {"filled_shells": {"Cu 3d": {"electrons_per_atom": 9.5, "centre_eV": -2.98, "lower_mark_eV": -4.3, "upper_mark_eV": -1.5}, "N 2p": {"electrons_per_atom": 4.7, "centre_eV": -2.82, "lower_mark_eV": -5.2, "upper_mark_eV": -0.5}}, "shares_within_0.3_eV_of_the_valence_band_top_percent": {"N 2p": 52, "Cu 3d": 35, "Sr 4d": 9, "the rest": 4}, "shares_within_0.3_eV_of_the_conduction_band_bottom_percent": {"Sr 4d": 73, "N 2p": 8, "Cu 3d": 5, "the rest": 14}, "shares_of_the_highest_filled_state_percent": {"N 2p": 59, "Cu 3d": 30, "Sr 4d": 7, "the rest": 4}, "shares_of_the_lowest_empty_state_percent": {"Sr 4d": 81, "N 2p": 3, "Cu 3d": 1, "the rest": 14}}, "ground_state": {"method": "r²SCAN", "program": "our DFT code", "energy_above_hull_meV_per_atom": 0, "magnetic_order": "none"}, "notes_on_the_results": {"notes": ["The remaining notes are on the crystal's structure and ground state.", "In r²SCAN, a gap as narrow as this crystal's is often half the real one, or less."]}, "run_times": {"this_property": ["Our DFT code, r²SCAN single point with density of states, 2 runs (36 atoms, 72 k-points, 330-point k-mesh for the density of states): 1.7 to 1.9 min each on 16 vCPUs (AMD EPYC).", "Of these, the runs added for the analysis of the shells (methods run: r²SCAN) used 27 vCPU-minutes.", "Of these, the runs added for the analysis of the band edges (methods run: r²SCAN) used 30 vCPU-minutes.", "A calculation may also rest on runs that weren't added for it."]}}